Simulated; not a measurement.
{"guest": "F", "face": "Rh(211)", "about": "F on the face and between the atoms under it. That bears on whether it gathers at the face of a growing film of Rh, or is buried in it. The face was cut from the crystal with a = 3.81 Å. It has (111) terraces three atoms wide, between (100) steps. In r²SCAN+rVV10 a thinner clean slab has a lower magnetic state, which isn't used.", "coverage": "7 F atoms in the cell, or 9.9 on each nm². One goes under the face while the others stay on their sites.", "method": "Plane-wave PAW DFT in VASP 6.6.1, with its usual datasets at 450 eV. rev-vdW-DF2 made the structures, from the proposals of the learned potential PET-MAD. RPBE, BEEF-vdW and r²SCAN+rVV10 are single points on those, with all lengths scaled to each one's own lattice. The face is an ideal one, in a small cell with no other defect, and energies are electronic unless they say otherwise. The slab is Rh56, 10.0 Å thick with its lowest 16 atoms held, in a cell of 0.71 nm² by 23.6 Å. Its k-mesh is 3×3 for structures and 4×4 shifted for energies, which are extrapolated from a Gaussian smearing of 0.2 eV, and have a dipole correction. The slab's runs have no spin, and each state was tested for a magnet from one start in rev-vdW-DF2. Against rev-vdW-DF2's, lengths are +1.2% in RPBE, +1.2% in BEEF-vdW, -0.3% in r²SCAN+rVV10. A depth is measured from the surface that a ball of radius 4 Å traces as it rolls over the film's nuclei. An atom is on the face where that is negative, shallow down to 2.15 Å, and deep from there to 4.3 Å.", "search": "PET-MAD relaxed 64 layers on the lone atom's sites, and DFT 3 of them. The layer is the lowest whose atoms all stay apart and on the face. The atom that goes under is PET-MAD's most weakly bound, among those whose removal moves no other by over 0.9 Å, if there are any. PET-MAD relaxed 415 starts of that atom, on the face and under it, and found 27 minima that leave the other atoms on their sites. DFT relaxed the lowest few of each zone, and also started in up to three shallow holes where PET-MAD has no minimum. A zone's state is the lowest that ended there. Any structure in which whole planes of the film had slid was set aside, even if lower, since these values are for the unfaulted film. PET-MAD then tried 96 bands between near minima, and 48 pushes of the atom. A top is the highest saddle that DFT converged on the lowest route that was found between two states, and was followed down on both sides. A route may begin at any site on the face whose depth is less than −0.8 Å, since moves along the face are taken to be easier. A lower state or route may exist, and a hop this near the face needn't have the bulk's barrier. Last, as a test, each buried state with a film atom over 0.6 Å off its clean site was shaken at random, by about 0.08 Å an atom, and relaxed again. One such shake can miss an unstable state.", "known_errors": ["Our check against measurements, mostly quoted ones, had only lone atoms in pure metals, with no halogen and only two on a lattice site. It added the interstitials' zero-point energies. For the deepest H's energy against the enthalpy of solution in the bulk, in 14 cases (H), rev-vdW-DF2 was off by a mean 0.11 eV (24% of their mean size), and by 21% in the changes between them, which met our mark. The first figure is 42% in RPBE, 52% in BEEF-vdW and 23% in r²SCAN+rVV10. For the face's state against the deepest, beside the enthalpy of segregation, in 15 cases (C, S, Si and H), rev-vdW-DF2 was off by a mean 0.29 eV (23% of their mean size), and by 56% in the changes between them, which missed our mark. The first figure is 25% in RPBE, 25% in BEEF-vdW and 30% in r²SCAN+rVV10. Those on a lattice site were off by 0.70 eV (50%) and 0.75 eV (79%), against measurements that we had marked beforehand as weak.", "For the barriers against measured ones, most of which are of diffusion in the bulk and were set beside the inner hop's, in 15 cases (C, H, N and O), rev-vdW-DF2 was off by a mean 0.24 eV (18% of their mean size), and by 34% in the changes between them, which missed our mark. The first figure is 17% in RPBE, 19% in BEEF-vdW and 19% in r²SCAN+rVV10.", "In random samples, the differences between a case's states and tops moved by a mean 0.01 eV (1% of their mean size) and at most 0.10 eV, in 174 cases, with two more k-points each way in rev-vdW-DF2. Lone atoms' formation energies then moved by a mean 0.01 eV (1% of their mean size) and at most 0.14 eV, in 171 cases. The Bader charges' grid wasn't tested.", "Our DFT code, a second code with its own datasets, differed on the energies between states and tops by a mean 0.02 eV (1% of their mean size) and at most 0.14 eV, in 122 cases, and in r²SCAN+rVV10 by a mean 0.02 eV (1% of their mean size) and at most 0.15 eV, in 122 cases. It didn't repeat the formation energies.", "On lattice sites, a larger slab moved those differences in rev-vdW-DF2 by a mean 0.11 eV (13% of their mean size) and at most 0.53 eV, in 18 cases, and the formation energies by a mean 0.09 eV (5% of their mean size) and at most 0.59 eV, in 20 cases.", "Between the atoms, a larger slab moved those differences in rev-vdW-DF2 by a mean 0.08 eV (4% of their mean size) and at most 0.37 eV, in 9 cases, and the formation energies by a mean 0.05 eV (4% of their mean size) and at most 0.20 eV, in 9 cases.", "With three times the starts, on the same potential, 1 of 119 states and 1 of 15 tops were new or over 0.05 eV lower."], "states": {"on the face": {"mean_formation_energy_eV": {"from": "HF less ½ H2, in the gas", "rev-vdW-DF2": 0.0, "RPBE": 0.3, "BEEF-vdW": 0.09, "r²SCAN+rVV10": -0.16, "range": "0.46 eV, 335% of their mean size", "signs": "differ"}, "in_rev-vdW-DF2": {"depth_Å": -1.86, "height_over_the_clean_face's_outermost_atoms_Å": 0.95, "nearest_neighbours_Å": {"Rh": [2.14, 2.15, 2.54]}, "nearest_other_guest_Å": 2.87, "bader_charge_e": -0.56, "largest_move_of_a_film_atom_Å": 0.24, "strain_energy_of_the_film_without_its_guests_on_the_structures_mesh_eV": 0.66, "wavenumbers_cm-1": "111 218 356", "it_and_its_neighbours_Å": "F 0.00 0.00 0.95; Rh 0.83 1.12 -0.67; Rh -0.90 -1.07 -0.68; Rh 1.83 -1.54 0.07; F 1.56 2.41 0.93; F 3.19 -0.83 1.43; F 1.11 -2.67 1.62; F -1.96 -2.13 0.97; F -1.91 3.25 1.40; F -4.23 1.74 1.65"}}, "shallow": {"energy_over_that_on_the_face_eV": {"rev-vdW-DF2": 4.23, "RPBE": 4.13, "BEEF-vdW": 3.97, "r²SCAN+rVV10": 4.19, "range": "0.26 eV, 6% of their mean size", "signs": "agree"}, "in_rev-vdW-DF2": {"depth_Å": 1.09, "height_over_the_clean_face's_outermost_atoms_Å": -2.01, "nearest_neighbours_Å": {"Rh": [2.01, 2.02, 2.04, 2.06]}, "nearest_other_guest_Å": 4.03, "bader_charge_e": -0.62, "largest_move_of_a_film_atom_Å": 0.55, "strain_energy_of_the_film_without_its_guests_on_the_structures_mesh_eV": 2.75, "wavenumbers_cm-1": "376 419 450", "it_and_its_neighbours_Å": "F 0.00 0.00 -2.01; Rh -1.49 1.34 -2.12; Rh -0.45 -1.69 -1.00; Rh 1.64 0.91 -1.22; Rh 0.51 -0.32 -3.98; F 2.89 -0.48 1.02; F 3.90 -3.11 1.70; F 1.09 2.71 1.49; F -2.37 3.72 1.03; F -1.15 1.06 1.70; F -2.42 -1.40 1.52"}}, "deep": {"energy_over_that_on_the_face_eV": {"rev-vdW-DF2": 4.28, "RPBE": 4.11, "BEEF-vdW": 3.98, "r²SCAN+rVV10": 4.26, "range": "0.30 eV, 7% of their mean size", "signs": "agree"}, "in_rev-vdW-DF2": {"depth_Å": 2.91, "height_over_the_clean_face's_outermost_atoms_Å": -3.5, "nearest_neighbours_Å": {"Rh": [2.0, 2.03, 2.04, 2.04]}, "nearest_other_guest_Å": 5.09, "bader_charge_e": -0.63, "largest_move_of_a_film_atom_Å": 0.66, "strain_energy_of_the_film_without_its_guests_on_the_structures_mesh_eV": 3.26, "wavenumbers_cm-1": "391 400 458", "it_and_its_neighbours_Å": "F 0.00 0.00 -3.50; Rh -0.42 0.37 -1.58; Rh -1.42 -0.84 -4.68; Rh 1.57 -1.28 -3.74; Rh 0.56 1.56 -4.68; F -1.45 3.01 1.03; F 0.11 -0.07 1.59; F -2.15 -1.96 1.87; F 3.61 -1.26 1.00; F -2.88 -4.59 1.34; F 1.49 2.57 1.86"}}}, "doubts": ["Some of these results are doubtful; see the notes after them."], "notes_on_the_results": {"doubts": ["The shallow state isn't the lowest that was found. A structure with one of the film's atoms moved by over 1.5 Å lies 1.93 eV lower, in rev-vdW-DF2 on the structures' mesh, and such structures weren't sought for themselves.", "The top before the shallow state may be too high, as another route couldn't be settled in DFT. The search hadn't ended after 126 DFT calculations.", "The top before the shallow state is mainly a motion of other atoms than the one that goes in, so its prefactors are rough."]}, "run_times": ["rev-vdW-DF2 single points on a crystal at several volumes in VASP (1 atoms): 361 s on 16 vCPUs (AMD EPYC).", "RPBE single points on a crystal at several volumes in VASP (1 atoms): 28 s on 16 vCPUs (Intel Xeon).", "BEEF-vdW single points on a crystal at several volumes in VASP (1 atoms): 242 s on 16 vCPUs (Intel Xeon).", "r²SCAN+rVV10 single points on a crystal at several volumes in VASP (1 atoms): 82 s on 16 vCPUs (AMD EPYC).", "a search with the learned potential PET-MAD, 9 runs (56 to 63 atoms): 19 to 6,878 s each on 16 vCPUs (AMD EPYC, Intel Xeon).", "rev-vdW-DF2 relaxation of a slab in VASP, with the learned potential PET-MAD choosing the steps, 27 runs (56 to 63 atoms): 981 to 9,974 s each on 16 vCPUs (AMD EPYC, Intel Xeon).", "rev-vdW-DF2 single point on a slab in VASP, with Bader's charges by critic2, 10 runs (56 to 63 atoms): 820 to 1,718 s each on 16 vCPUs (AMD EPYC, Intel Xeon).", "RPBE, BEEF-vdW and r²SCAN+rVV10 single points on a slab in VASP, 6 runs (56 to 63 atoms): 3,254 to 10,419 s each on 16 vCPUs (AMD EPYC, Intel Xeon).", "rev-vdW-DF2 test for spin in VASP (56 atoms): 4,342 s on 16 vCPUs (AMD EPYC).", "rev-vdW-DF2 test for spin, force constants of a guest, and single point without it in VASP, 6 runs (63 atoms): 3,827 to 6,157 s each on 16 vCPUs (AMD EPYC, Intel Xeon).", "rev-vdW-DF2 search for a saddle in VASP, with the learned potential PET-MAD choosing the steps, 6 runs (63 atoms): 4,561 to 11,325 s each on 16 vCPUs (AMD EPYC, Intel Xeon).", "rev-vdW-DF2 relaxations from a saddle's two sides in VASP, with the learned potential PET-MAD choosing the steps, 4 runs (63 atoms): 5,356 to 10,120 s each on 16 vCPUs (AMD EPYC, Intel Xeon).", "rev-vdW-DF2 band between two minima in VASP, with the learned potential PET-MAD choosing the steps, 4 runs (63 atoms): 18,253 to 29,045 s each on 32 vCPUs (AMD EPYC, Intel Xeon).", "rev-vdW-DF2 relaxation of a molecule, and its single points in four functionals, in VASP, 2 runs (2 atoms): 132 to 278 s each on 16 vCPUs (AMD EPYC, Intel Xeon)."]}